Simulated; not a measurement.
{"formula": "Y3IrTe2", "space_group": "Immm", "property": "magnetic ground state among collinear orders", "method": {"name": "r²SCAN+rVV10", "program": "dft", "known_error": "On metals with no moment on V to Ni or in an f shell in our tests, it told rightly whether a magnet has a net moment or is an antiferromagnet in 4 of 7, gave moments to 7 of 18 that have no magnetic order, and made weak magnets' moments several times too large. Its competing phases and elements may have used any of our builds. Put on one zero, their energies agreed within 0.13 meV per atom in nine of ten, but about one magnetic run in fifty ended in another state."}, "notes": ["The moments are spins alone, and a site's is that within a sphere whose radius is about 0.4 of its atom's shortest bond.", "A label such as Y1 counts that element's sites, in the structure's order.", "The values leave out spin–orbit coupling."], "caution": "Some of these results are doubtful; see the notes after them.", "values": {"magnetic_order": "antiferromagnetic", "kind_of_order_is_decided_in_this_method": true, "net_moment_μB_per_formula_unit": 0.0, "site_moments_μB": {"Y1": [0.1, -0.1], "Y2": [0.1, -0.1], "Ir": [0.05, -0.05], "Te": [0.01, -0.01]}, "list_of_orders": [{"order": "spins opposed in all of the Ir–Y2 pairs at 2.73 Å, half of the Y2–Y2 pairs at 4.75 Å and all at 6.05 Å", "energy_meV_per_magnetic_atom": -2.6}, {"order": "the ground state's order (spins opposed in none of the Y1–Y1 pairs at 4.12 Å, all of the Y2–Y2 pairs at 4.75 Å, none at 6.05 Å and all of the Y1–Y2 pairs at 6.34 Å)", "energy_meV_per_magnetic_atom": -1.2}, {"order": "spins opposed in all of the Y1–Y1 pairs at 4.12 Å", "energy_meV_per_magnetic_atom": -0.3}, {"order": "parallel spins", "energy_meV_per_magnetic_atom": 0}]}, "structure": {"cell": {"a": 4.132, "b": 6.049, "c": 13.182}, "sites": [["Y", "2a", 0, 0, 0], ["Y", "4i", 0, 0, 0.3649], ["Ir", "2d", 0.5, 0, 0.5], ["Te", "4j", 0.5, 0, 0.1785]], "relaxed_in": "r²SCAN+rVV10", "starting_structure": "a calculated one from the Alexandria database"}, "ground_state": {"method": "r²SCAN+rVV10", "program": "dft", "energy_above_hull_meV_per_atom": 89}, "notes_on_the_results": {"notes": ["By their coarse meshes of k-points, the list's energies can be several meV off.", "Spins are parallel out to 4.13 Å, and opposed in all of the Y2–Y2 pairs at 4.75 Å and in all of the Y1–Y2 pairs at 4.81 Å. The pairs that Te bridges at over 140° are Y–Te–Y at 6.05 Å (159°), all parallel; and Y–Te–Y at 6.34 Å (179°), all opposed. Each spin is spread over several atoms or lies between them. The spin density's absolute value adds up to 1.15 μB per formula unit, and the moments within atomic spheres, without their signs, to 0.37. The state that counts as parallel spins has a net moment of 0.93 μB per formula unit. DFT often gives a metal weak moments that the real one lacks, so this one's may not be real.", "This is the lowest state found from 14 collinear starts. The list's distances and energies, per Y, are from rougher runs with fewer k-points, on the structure relaxed from parallel spins. With the two compared states relaxed and with the full k-points, this state lies 4.2 meV per Y below parallel spins. Most of the moment lies outside the spheres of the atoms that count as magnetic, so these energies aren't couplings between those atoms' spins. The list leaves out the starts that lost their opposed spins, or that were compared only on other k-points. With the full k-points, the start that is lowest in the list ends 2.8 meV per Y above this order, before either is relaxed. On the structure relaxed from parallel spins, this order lies 4.1 meV per Y below them with the full k-points, and 4.7 below them with a finer mesh."]}}